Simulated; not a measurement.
{"reaction": "BiCl2I → BiCl2 + I", "what": "Loss of I from dichloroiodobismuth as a radical, in the gas", "about": "Each species is calculated as one uncharged molecule in vacuum, in its lowest form found, whatever its form in a real solid, liquid or vapour. Molecules are chosen to fill series, and some have never been made.", "series": ["Loss of I from MCl2I as a radical, in the gas", "Loss of X from BiCl2X as a radical, in the gas", "Loss of I from BiIZ2 as a radical, in the gas"], "method": {"program": "The DFT code, in Gaussian basis sets, with all electrons and scalar relativity (X2C).", "structures": "Shapes, conformers and spins were searched with the learned potential OrbMol-v2. The lowest few of each spin were then relaxed in PBE0-D3(BJ), which also gave the harmonic vibrations. That used x2c-TZVPPall on C and H, and the energies' basis on other atoms.", "energies": "Single points on those structures, each with a search for lower electronic states, in x2c-TZVPPall (quadruple zeta from K on) with added diffuse functions, and with no counterpoise correction. Open shells are unrestricted, and so is a singlet where that lowers it. Each species has the spin that is lowest in ωB97M-V, which is the main method. ωB97M(2) is a double hybrid.", "CCSD(T)": "On restricted Hartree–Fock orbitals, in x2c-TZVPPall, plus MP2's change on going to x2c-QZVPPall with added diffuse functions. Hf to Hg instead have cc-pwCVTZ-PP and cc-pwCVQZ-PP, with core potentials. The valence is correlated, with any shells just under it, and the rest is frozen. It isn't extrapolated to a complete basis.", "thermal_terms": "An ideal gas at 1 bar, of rigid rotors with PBE0-D3(BJ)'s unscaled harmonic vibrations. The entropy of modes under about 100 cm⁻¹ is damped by Grimme's formula. Only one conformer counts, so entropies and free energies of floppy molecules are rough. All the methods share these terms, and the spin–orbit shift.", "charges_and_bond_orders": "Intrinsic charges and spin populations come from the DFT code's own form of intrinsic atomic orbitals, and bond orders are Wiberg–Mayer indices in similar orbitals.", "spin_orbit_coupling": "Its shift is that of self-consistent two-component PBE0, in a triple-zeta basis with spin–orbit core potentials on heavy atoms. A light degenerate radical has its first-order lowering instead, and a free F, Cl or Br atom has its hydride's shift plus that lowering (an atom's from the DFT code's built-in PBE atom)."}, "check_against_measurements": "This reaction counts as unchecked, as the check had too few cases like it. On 36 measured main-group bond enthalpies (nearly all to H, halogens or alkyls, and none of them to Ga or In), ωB97M-V is off by a mean of 10 kJ/mol (3.1%), and passes the marks that were set beforehand.", "check_of_the_search": "Of 139 random reactions that were searched again, with 2.5 times the effort and other random starts, 0 of 263 species and 2 of 32 saddles came out over 4 kJ/mol lower. The largest fall in a barrier was 41 kJ/mol (13%). The reaction enthalpies moved by a mean of 0.1 kJ/mol (0.04%). That leaves out 1 whose repeat hadn't ended.", "products_less_reactants": {"enthalpy_at_298_K_kJ_per_mol": {"ωB97M-V": 175.4, "PBE0-D3(BJ)": 196.9, "r²SCAN-D4": 195.1, "ωB97M(2)": 192.1, "CCSD(T)": 189.4}, "agreement": "The 5 values agree on its sign. They span 21 kJ/mol, or 12% of ωB97M-V's.", "its_parts_kJ_per_mol": {"ωB97M-V electronic energy": 223.0, "spin–orbit shift": -46.1, "PBE0-D3(BJ) zero-point energy": -2.0, "heating to 298 K": 0.6}, "PBE0-D3(BJ)_entropy_at_298_K_J_per_mol_K": 125, "ωB97M-V_Gibbs_energy_at_1_bar_kJ_per_mol": {"298 K": 138, "500 K": 112, "700 K": 85}, "D3(BJ)_dispersion's_part_of_PBE0's_value_kJ_per_mol": 9.0}, "the_broken_bond_in_PBE0-D3(BJ)": {"ligand": "I", "distances_Å": {"Bi–I": 2.782}, "bond_order": 0.98, "relaxed_force_constant_N_per_m": 141, "ligand's_intrinsic_charge_e": -0.22, "ligand's_Bader_charge_e": -0.34, "electronic_energy_to_part_the_unrelaxed_fragments_kJ_per_mol": 244, "their_relaxation_afterwards_kJ_per_mol": {"the rest": 0, "the ligand": 0}}, "ceilings_on_the_rate": {"method": "A rough ceiling, as no path was searched: the equilibrium constant, times the rate at which the two products would rejoin if every collision of hard spheres 5 Å across did so, and at most kT/h. A barrier to rejoining, a change of spin or the need to line up makes the real rate lower, perhaps by powers of ten. It's the forward rate alone, in the high-pressure limit, so a small molecule at a reactor's pressure can be far slower, and a surface far faster. The rates aren't checked against measurements, and an error of 10 kJ/mol changes one 8-fold at 300 °C. The methods share their entropies, whose error can be tenfold too, and isn't in the spread.", "200 °C": {"log10_of_the_rate_per_s": {"ωB97M-V": -3.1, "PBE0-D3(BJ)": -5.5, "r²SCAN-D4": -5.3, "ωB97M(2)": -4.9, "CCSD(T)": -4.6}, "spread_across_methods_in_powers_of_ten": 2.4, "in_ωB97M-V": {"set_by": "the products' parting", "ΔH_kJ_per_mol": 175, "log10_of_the_prefactor_of_exp(−ΔH/RT)_per_s": 16.2}}, "300 °C": {"log10_of_the_rate_per_s": {"ωB97M-V": 0.3, "PBE0-D3(BJ)": -1.7, "r²SCAN-D4": -1.5, "ωB97M(2)": -1.2, "CCSD(T)": -1.0}, "spread_across_methods_in_powers_of_ten": 2.0, "in_ωB97M-V": {"set_by": "the products' parting", "ΔH_kJ_per_mol": 174, "log10_of_the_prefactor_of_exp(−ΔH/RT)_per_s": 16.2}}, "400 °C": {"log10_of_the_rate_per_s": {"ωB97M-V": 2.7, "PBE0-D3(BJ)": 1.0, "r²SCAN-D4": 1.1, "ωB97M(2)": 1.4, "CCSD(T)": 1.6}, "spread_across_methods_in_powers_of_ten": 1.7, "in_ωB97M-V": {"set_by": "the products' parting", "ΔH_kJ_per_mol": 174, "log10_of_the_prefactor_of_exp(−ΔH/RT)_per_s": 16.2}}}, "species": [{"species": "BiCl2I", "name": "dichloroiodobismuth", "formula": "BiCl2I", "spin": "singlet", "starts_relaxed": {"by the learned potential": 16, "by DFT, until clearly higher": 3}, "in_PBE0-D3(BJ)": {"bonds_to_the_centre": [{"ligand": "Cl", "count": 2, "distances_Å": {"Bi–Cl": 2.429}, "bond_order": 0.84, "relaxed_force_constant_N_per_m": 195, "ligand's_intrinsic_charge_e": -0.39}, {"ligand": "I", "count": 1, "distances_Å": {"Bi–I": 2.782}, "bond_order": 0.98, "relaxed_force_constant_N_per_m": 141, "ligand's_intrinsic_charge_e": -0.22}], "angles_degrees": {"Cl–Bi–Cl": [98], "Cl–Bi–I": [99]}, "centre's_charge_e": {"intrinsic": 0.99, "Bader": 1.39}, "dipole_moment_D": 3.36, "highest_filled_level_eV": -7.97, "orbital_gap_eV": 5.35, "zero_point_energy_kJ_per_mol": 6.7, "entropy_at_298_K_J_per_mol_K": 374, "strongest_harmonic_infrared_bands_[cm⁻¹,km/mol]": [[108, 2], [177, 21], [325, 65], [340, 40]], "atoms_Å": "Bi 0.000 0.000 0.000; Cl 2.108 1.169 0.299; Cl -0.820 1.283 -1.893; I 0.944 -2.228 -1.374"}}, {"species": "BiCl2", "name": "bismuth dichloride", "formula": "BiCl2", "spin": "doublet", "⟨S²⟩_in_ωB97M-V": 0.753, "starts_relaxed": {"by the learned potential": 8, "by DFT, until clearly higher": 3}, "in_PBE0-D3(BJ)": {"bonds_to_the_centre": [{"ligand": "Cl", "count": 2, "distances_Å": {"Bi–Cl": 2.427}, "bond_order": 0.91, "relaxed_force_constant_N_per_m": 201, "ligand's_intrinsic_charge_e": -0.38}], "angles_degrees": {"Cl–Bi–Cl": [99]}, "centre's_charge_e": {"intrinsic": 0.76, "Bader": 1.06}, "centre's_intrinsic_spin_population": 0.92, "dipole_moment_D": 3.56, "highest_filled_level_eV": -6.25, "orbital_gap_eV": 2.89, "zero_point_energy_kJ_per_mol": 4.7, "entropy_at_298_K_J_per_mol_K": 319, "strongest_harmonic_infrared_bands_[cm⁻¹,km/mol]": [[106, 2], [327, 71], [347, 27]], "atoms_Å": "Bi 0.000 0.000 0.000; Cl 1.203 -1.969 0.754; Cl -2.207 -0.580 0.827"}}, {"species": "I", "name": "iodine atom", "formula": "I", "smiles": "[I]", "spin": "doublet", "⟨S²⟩_in_ωB97M-V": 0.753}], "run_times": ["search over shapes, conformers and spins, with the learned potential OrbMol-v2, 2 runs (3 to 4 atoms): 9 to 19 s each on 4 vCPUs (AMD EPYC).", "PBE0-D3(BJ) relaxations and vibrations, in the DFT code, 3 runs (1 to 4 atoms): 6 to 452 s each on 4 vCPUs (AMD EPYC).", "single points in four functionals, with PBE0's charges and bond orders, in the DFT code, 3 runs (1 to 4 atoms): 7 to 112 s each on 4 vCPUs (AMD EPYC).", "PBE0 single points without and with spin–orbit coupling, in the DFT code, 3 runs (1 to 4 atoms): 4 to 20 s each on 4 vCPUs (AMD EPYC).", "CCSD(T) in a triple-zeta basis, and MP2 in a quadruple-zeta one, in the DFT code (4 atoms): 27 s on 16 vCPUs (AMD EPYC).", "CCSD(T) in a triple-zeta basis, and MP2 in a quadruple-zeta one, in the DFT code (3 atoms): 29 s on 8 vCPUs (AMD EPYC).", "CCSD(T) in a triple-zeta basis, and MP2 in a quadruple-zeta one, in the DFT code (1 atoms): 5 s on 4 vCPUs (AMD EPYC).", "PBE0-D3(BJ) single points of the two unrelaxed fragments, in the DFT code (3 atoms): 9 s on 4 vCPUs (AMD EPYC)."]}